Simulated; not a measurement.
{"formula": "SiSe2", "space_group": "Ibam", "property": "band gap", "method": {"name": "HSE06, without phonons or spin–orbit coupling, but for the values that name the coupling", "program": "dft", "known_error": "In our tests on 150 semiconductors to which it gave 1 to 4 eV, HSE06 missed the measured gap by 0.3 eV on average, and was up to about 1 eV too narrow in ionic ones."}, "notes": ["HSE06's band edges were sought on its k-mesh, at points where the ground state's bands lie at or near their edges, and where its own levels pointed to a narrower gap. So a place that symmetry doesn't fix is usually taken from those bands, and is only rough.", "Coordinates of k are in the reciprocal axes of the conventional cell.", "The remaining notes are on the crystal's structure and ground state.", "A real form can lie above another if it is made at high pressure or temperature. DFT can also misrank two forms, as r²SCAN puts rutile above anatase, and hcp Co above bcc."], "caution": "The crystal's structure or ground state is in some doubt; see the notes after the results.", "values": {"band_gap_eV": 2.63, "gap_type": "indirect", "valence_top_at": "near k = (0.6, 0, 0)", "conduction_bottom_at": "zone-boundary point k = (0, 1, 0)", "least_direct_gap_eV": 2.85, "least_direct_gap_at": "zone-boundary point k = (0, 1, 0)", "band_gap_with_spin_orbit_eV": 2.64}, "measured": ["Measured on SiSe2 (phase not stated): band gap 2.4 eV."], "structure": {"cell": {"a": 5.998, "b": 9.571, "c": 5.849}, "sites": [["Si", "4a", 0, 0, 0.25], ["Se", "8j", 0.2146, 0.1244, 0]], "relaxed_in": "r²SCAN+rVV10", "starting_structure": "a measured one from the Crystallography Open Database"}, "ground_state": {"method": "r²SCAN+rVV10", "program": "dft", "energy_above_hull_meV_per_atom": 15, "band_gap_eV": 2.01, "magnetic_order": "none"}, "notes_on_the_results": {"notes": ["The gap with spin–orbit coupling is HSE06's, plus the 0.01 eV that the coupling adds to the gap in r²SCAN on this structure.", "The remaining notes are on the crystal's structure and ground state.", "The crystal lies 15 meV per atom above another structure of this formula, one built by analogy with a form of SiS₂, in space group P2_1/c, whose strongest bonds, judged by their lengths, form layers."]}, "run_times": {"this_property": ["HSE06 single point with band energies (6 atoms, 4×4×4 k-mesh, bands at 2 k-points): 26 s on 16 vCPUs (AMD EPYC).", "r²SCAN single point, 2 runs (6 atoms): 6 s (72 k-points) and 6 s (245 k-points) on 4 vCPUs (AMD EPYC).", "r²SCAN single point with band energies, 2 runs (6 atoms, 72 k-points): 5 s (bands at 11 k-points) and 7 s (bands at 78 k-points) on 4 vCPUs (AMD EPYC).", "r²SCAN+SOC single point with band energies (6 atoms, 72 k-points, with a search for the band edges): 27 s on 16 vCPUs (AMD EPYC).", "Together these used 16 vCPU-minutes.", "Of these, the runs added for a study of the band edges with spin–orbit coupling used 8.8 vCPU-minutes."]}}